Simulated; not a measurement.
{"formula": "As2Se3", "space_group": "P-3m1", "property": "Seebeck coefficient against doping and temperature", "of": {"carriers": "holes"}, "method": {"name": "Boltzmann equation at a constant relaxation time, on HSE06's bands with spin–orbit coupling, as our own script fitted them to its levels and r²SCAN's", "program": "The DFT code and BoltzTraP2 26.3.1", "known_error": "In our tests on 16 doped crystals with gaps under 1 eV in r²SCAN, it missed 66 measured coefficients by 20 μV/K in the median, and nine in ten by under 70. Our checks add no k-points between the lines that a note describes, so a value can occasionally be off by several times what they show, above all where many bands cross near an edge, as in a supercell."}, "notes": ["Each mass is that of one parabolic band with as many holes and the same conductivity or Seebeck coefficient. Those are of the holes alone, and count the undoped crystal's own among them.", "The values without an axis are for grains of all orientations side by side.", "While one sign of carrier conducts, the coefficient depends on how the relaxation time changes with energy, and not on its length. The second set of values has scattering in proportion to the density of states, which in doped crystals missed measurements by more, nearly always falling short, and sometimes had the wrong sign.", "The highest power factor is sought among the dopings of 10¹⁷ to 10²¹ per cm³ that give the coefficient the carriers' own sign, and leave the Fermi level within 0.5 eV of the gap.", "Doping only moves the Fermi level in the static crystal's bands, which is crude at 10²¹ per cm³. Phonon drag and polarons are left out, and whether the crystal can be so doped or so heated isn't calculated."], "caution": "Some of these results are doubtful; see the notes after them.", "values": {"net_doping_per_cm3": [1e+18, 1e+19, 1e+20, 1e+21], "seebeck_coefficient_microvolt_per_K": {"300 K": [580, 383, 197, 66], "600 K": [678, 482, 287, 118], "900 K": [258, 525, 340, 157]}, "seebeck_coefficient_with_scattering_by_density_of_states_microvolt_per_K": {"300 K": [503, 307, 133, 23], "600 K": [591, 408, 218, 71], "900 K": [-328, 390, 276, 113]}, "seebeck_coefficient_by_axis_microvolt_per_K": {"a": {"300 K": [591, 394, 204, 70], "600 K": [686, 490, 295, 125], "900 K": [202, 530, 347, 164]}, "c": {"300 K": [557, 362, 182, 53], "600 K": [658, 461, 268, 99], "900 K": [479, 509, 318, 136]}}, "conductivity_over_relaxation_time_1e18_per_ohm_m_s": {"300 K": [0.056, 0.56, 5.7, 50], "600 K": [0.053, 0.53, 5.2, 46], "900 K": [0.091, 0.48, 4.7, 42]}, "conductivity_over_relaxation_time_by_axis_1e18_per_ohm_m_s": {"a": {"300 K": [0.056, 0.56, 6.0, 56], "600 K": [0.057, 0.57, 5.7, 52], "900 K": [0.11, 0.54, 5.3, 49]}, "c": {"300 K": [0.056, 0.56, 5.3, 38], "600 K": [0.045, 0.45, 4.3, 33], "900 K": [0.056, 0.37, 3.6, 29]}}, "undoped_seebeck_coefficient_microvolt_per_K": {"600 K": -283, "900 K": -171}, "undoped_seebeck_coefficient_with_scattering_by_density_of_states_microvolt_per_K": {"600 K": -660, "900 K": -430}, "undoped_seebeck_coefficient_by_axis_microvolt_per_K": {"a": {"600 K": -375, "900 K": -226}, "c": {"600 K": 275, "900 K": 144}}, "undoped_conductivity_over_relaxation_time_1e18_per_ohm_m_s": {"600 K": 0.003, "900 K": 0.09}, "undoped_conductivity_over_relaxation_time_by_axis_1e18_per_ohm_m_s": {"a": {"600 K": 0.0038, "900 K": 0.12}, "c": {"600 K": 0.0013, "900 K": 0.04}}, "undoped_carriers_of_each_sign_per_cm3": {"600 K": 1.7e+16, "900 K": 6.3e+17}, "fermi_level_below_the_valence_band_top_eV": {"300 K": [-0.1, -0.04, 0.03, 0.17], "600 K": [-0.27, -0.15, -0.02, 0.15], "900 K": [-0.44, -0.28, -0.1, 0.12]}, "conductivity_mass_in_electron_masses": {"300 K": [0.51, 0.5, 0.49, 0.57], "600 K": [0.53, 0.54, 0.54, 0.61], "900 K": [0.59, 0.59, 0.6, 0.66]}, "seebeck_mass_in_electron_masses": {"300 K": [2.0, 2.0, 2.0, 2.2], "600 K": [2.1, 2.1, 2.1, 2.2], "900 K": [2.2, 2.2, 2.2, 2.2]}, "highest_power_factor_over_relaxation_time_1e10_W_per_m_K2_s": {"300 K": 26, "600 K": 67, "900 K": 110}, "doping_at_that_power_factor_per_cm3": {"300 K": 3e+20, "600 K": 6e+20, "900 K": 1e+21}, "seebeck_coefficient_at_that_power_factor_microvolt_per_K": {"300 K": 123, "600 K": 148, "900 K": 160}, "gap_of_these_bands_eV": 0.83}, "structure": {"cell": {"a": 3.764, "c": 9.514}, "sites": [["As", "2d", "1/3", "2/3", 0.1845], ["Se", "1a", 0, 0, 0], ["Se", "2d", "1/3", "2/3", 0.6623]], "relaxed_in": "r²SCAN+rVV10", "starting_structure": "a calculated one from the Alexandria database"}, "ground_state": {"method": "r²SCAN+rVV10", "program": "dft", "energy_above_hull_meV_per_atom": 39, "magnetic_order": "none"}, "notes_on_the_results": {"notes": ["The bands are r²SCAN's, corrected by a fit to HSE06's own levels at 46 k-points. Near the edges the fit misses a point that is left out of it by about 6 meV, on average.", "The bands have a gap of 0.83 eV, against a gap of 0.61 eV in r²SCAN with spin–orbit coupling.", "Within 0.3 eV of their top, the valence bands have maxima at Γ (one valley) and at a point near k = (0, 0.16, 0.38) (6 valleys, 0.02 eV lower). Here k is in the reciprocal axes of the conventional cell. Valleys with a barrier of under 15 meV between them count as one. Where two bands cross, the interpolation can make the crossing look like a valley.", "The sums count the calculated bands' states within 1.2 eV of the band edges, with BoltzTraP2's limit on the Fermi function's argument (fd._FD_XMAX) set to 60. For the second set, our script finds the mean squared velocity at each energy in bins of 0.005 meV, on up to eight randomly shifted k-meshes.", "BoltzTraP2 interpolated the bands from 866 k-points that symmetry leaves distinct, and misses further points near the edges by about 1 meV. The crystal's lattice planes lie up to 9.5 Å apart, so each k-point near a band edge was put on a line of 16 across the zone, at right angles to those planes. As a check, the sums were repeated with lines of half as many, and with a Fourier series that is smoother from one line to the next, each time with other random shifts. That changes the given tables of Seebeck coefficients and conductivities by 1% or less, with a coefficient's size taken as at least 86 μV/K and at most 500.", "The undoped crystal's own electrons and holes change the coefficient by 10 μV/K or more up to 10¹⁹ per cm³ at 900 K, and the second set's often at heavier doping and lower temperature too. Those values hang on the gap, and on giving electrons and holes the same relaxation time.", "The undoped values hang on the gap, and the coefficient above all on the assumption that electrons and holes have the same relaxation time. At 600 K they hold only for a perfect crystal, since a real one's defects can outnumber so few carriers. At 300 K so few carriers cross the gap that they aren't given.", "The remaining notes are on the crystal's structure and ground state.", "The crystal lies 39 meV per atom above another structure of this formula, a measured one (COD 9011471) in space group P2_1/c.", "At its size, the gap in r²SCAN+rVV10 is typically 20 to 40% too narrow, by our tests, and can be under half the real one."]}, "run_times": {"this_property": ["r²SCAN single point, 2 runs (5 atoms): 4 s (400 k-points) and 6 s (72 k-points) on 4 vCPUs.", "r²SCAN single point with band energies, 4 runs (5 atoms, 243 k-points): from 4 s (bands at 15 k-points) to 7 s (bands at 139 k-points) on 4 vCPUs (AMD EPYC), summing to 21 s.", "r²SCAN+SOC single point with band energies, 4 runs (5 atoms, 192 k-points): from 10 s (bands at 50 k-points) to 17 s (bands at 167 k-points) on 16 vCPUs (AMD EPYC), summing to 51 s.", "r²SCAN+SOC single point with band energies, 3 runs (5 atoms, 192 k-points): from 10 s (bands at 5 k-points) to 14 s (bands at 9 k-points) on 4 vCPUs (AMD EPYC), summing to 37 s.", "Gaussian-process model of a hybrid's correction to the bands, 3 runs: 1 to 2 s each on 4 vCPUs (AMD EPYC), summing to 4 s.", "HSE06+SOC single point with band energies, 2 runs (5 atoms, 50 k-points, light settings): 61 s (bands at 16 k-points) and 77 s (bands at 20 k-points) on 16 vCPUs (AMD EPYC).", "r²SCAN+SOC single point with band energies, 3 runs (5 atoms, 192 k-points): from 8 s to 9 s (both of those: bands at 160 k-points) on 16 vCPUs (Intel Xeon), summing to 25 s.", "BoltzTraP2, band interpolation and Boltzmann transport, 3 runs (5 atoms, 6 bands): from 32 s to 67 s (both of those: 866 irreducible k-points) on 4 vCPUs (AMD EPYC), summing to 2.5 min.", "BoltzTraP2, band interpolation and search for valleys (5 atoms, 6 bands, 393 irreducible k-points): 24 s on 4 vCPUs (AMD EPYC).", "Together these used 74 vCPU-minutes."]}}